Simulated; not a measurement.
{"formula": "Pt2RhSi", "space_group": "C2/m", "property": "optical response and colour of a metal", "method": {"name": "r²SCAN", "program": "dft", "known_error": "In our tests on 21 metals, its reflectance near 633 nm missed the measured one by 4 percentage points in the median, but by 19 to 28 in copper, TiN and AuAl₂, and in an earlier test by 38 in VN."}, "notes": ["The spectrum is that of independent particles, without local fields or spin–orbit coupling. The free electrons' damping isn't calculated, but taken as 0.1 eV. The transitions between bands are smeared by 0.1 eV, and their lifetimes, which would smooth peaks and dips, are left out.", "A reflectance is a flat surface's at normal incidence, and the colour is that of its mirror reflection in daylight. They and ε are means over polarisations. The film is free-standing and has that mean ε, and the sunlight is AM1.5G. The sphere is far smaller than the wavelength, and a value for a range is a mean over photon energy.", "The lowest plasmon is taken as the first energy at which ε₁ rises through zero with an ε₂ under 2, or under 5 if that zero is sharp. The strongest peak of energy loss can lie far higher. Over 8 eV ε₁ often grazes zero, so the plasmon can be many eV wide, and another zero could have counted. Its energy hasn't been tested against measurement."], "structure": {"cell": {"a": 7.721, "b": 7.631, "c": 5.379, "beta": 133.79}, "sites": [["Pt", "4g", 0, 0.2343, 0], ["Pt", "4i", 0.2058, 0, 0.8654], ["Rh", "4h", 0, 0.3181, 0.5], ["Si", "4i", 0.2255, 0, 0.4443]], "relaxed_in": "r²SCAN", "starting_structure": "a calculated one, made by putting other elements into a structure from the Materials Project or the Crystallography Open Database and relaxing it with the learned potential PET-OMat"}, "values": {"unscreened_plasma_energy_of_free_electrons_eV": 3.43, "least_unscreened_plasma_energy_over_polarisations_eV": 3.06, "polarisation_of_plasmon_and_onset": "in the direction in which the crystal conducts best", "lowest_plasmon_eV": 18.5, "interband_onset_eV": null, "reflectance_percent": {"450 nm": 56, "550 nm": 57, "633 nm": 57, "650 nm": 58}, "permittivity_at_633_nm": {"ε1": 2.7, "ε2": 28}, "interband_ε2": {"0.5 eV": 44, "0.75 eV": 44, "1 eV": 41, "1.25 eV": 38, "1.5 eV": 35, "2 eV": 28, "3 eV": 17, "5 eV": 8.4}, "colour_CIELAB": {"L*": 80, "a*": 0, "b*": 1, "C*": 1}, "sunlight_absorbed_by_an_opaque_piece_percent": 41, "daylight_through_a_10_nm_film_percent": 16, "width_of_hyperbolic_range_eV": 0.0, "absorption_of_a_small_sphere_in_water_um2_per_um3": {"400 to 700 nm": 12, "700 to 1350 nm": 3.7}, "mean_interband_ε2_from_800_to_2500_nm": 41}, "ground_state": {"method": "r²SCAN", "program": "dft", "energy_above_hull_meV_per_atom": 93, "magnetic_order": "none"}, "notes_on_the_results": {"notes": ["The free electrons' plasma energy is 3.43 eV (3.6 perpendicular to the ab plane, 3.6 along b and 3.1 along a). The plasmon is given for light polarised in the direction in which the crystal conducts best. That polarisation's ε₁ first rises through zero at 0.49 eV, but with an ε₂ of 53 that is too damped to count as a plasmon. The lowest zero that is sharp, or has little loss, is the plasmon at 18.50 eV.", "For light polarised in the direction in which the crystal conducts best, the ε₂ of the transitions between bands is already over 1 at 0.3 eV, the lowest energy that is looked at, so no onset is given. A clear window, in which it stays under 1 just above the plasmon, is looked for only where the plasmon lies under 5 eV.", "At 633 nm, depending on the polarisation, the reflectance runs from 54 to 62%, a contrast of 8 points.", "The absorption of a small sphere of it in water has no strong, clear peak between 0.5 and 5 eV, but rises to 57 μm² per μm³ by 5 eV. The sphere's plasmon needs ε₁ near −3.5 and a small ε₂.", "From 6.30 eV to 7.80 eV, ε₁ is negative for one polarisation and positive for another, and that is the widest of several such stretches. But to count as hyperbolic it has to be larger in size than ε₂ in both, and no such range is 0.05 eV wide. Within that stretch it comes nearest at 7.28 eV, where ε is −0.78 + 6.1i along b and 0.46 + 6.2i at 32° from c."]}, "run_times": {"this_property": ["r²SCAN single point with independent-particle optics (8 atoms, 8×8×8 k-mesh, 124 bands, k·p interpolation between the k-points): 2.2 min on 4 vCPUs (AMD EPYC)."]}}